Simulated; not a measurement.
{"step": "CH3CHC* → CH2CHC* + H*", "face": "Al₃Ta(110)", "about": "Part of a network of reactions for the thermal atomic layer deposition of Al3Ta on itself. The slab was cut from the crystal at rev-vdW-DF2's lattice (a = 3.846, c = 8.550 Å), and is 8.1 Å thick, with its lowest 57% of atoms held and Al outermost. In rev-vdW-DF2 it had the lowest surface energy of 23 endings of 9 low-index faces that aren't polar, each in its smallest cell, at chemical potentials midway between those of the film's equilibria with its two neighbouring solids. In rev-vdW-DF2's tests of this slab with Cl, CO and an adatom, a finer k-mesh than the energies' moved an energy of adsorption by up to 0.01 eV (0.7%), a wider cell (where the site was the same) by 0.01 eV (0.6%), and more held layers by 0.04 eV (2.3%), where the percentages are of those energies' mean size.", "method": "Plane-wave PAW DFT in our DFT code. rev-vdW-DF2 made the structures and vibrations, from starts that learned potentials proposed, and r²SCAN+rVV10, optB88-vdW and RPBE are single points on those structures. optB88-vdW is close kin to rev-vdW-DF2, so their agreement shows little, and RPBE has no dispersion, so it binds large fragments too weakly. A star marks what is adsorbed. Each fragment is alone in its cell on a clean face, where a film that grows is crowded and rough. Energies are electronic, with no zero-point energy unless they say so. The slab is Al66Ta18, with its lowest 48 atoms held, in a cell of 1.40 nm² by 25 Å, with a dipole correction. Its k-mesh is 2×2 shifted for structures and 3×3 for energies, which are extrapolated from a Gaussian smearing of 0.2 eV. Each energy had a search for lower electronic states. rev-vdW-DF2's also tested for a magnet, and the other methods have spin only where it found one. Wavenumbers are with the slab held still, so by the reduced mass the stretch of a bond to one of its atoms is too low, by up to about half where that atom is much the lighter. Reactants and products are each at their lowest found, and apart, from runs that aren't among those timed here. Atoms count as bonded within 1.22 times the sum of their covalent radii plus 0.1 Å, and hollows of different stacking aren't told apart.", "search": "The learned potential PET-MAD began 18 scans and 40 guesses with the bonds half made, and refined the lowest, which it also tried at 24 other places. Another learned potential climbed from 32 copies of the lowest tops. DFT tried 4 of the lowest paths, and a lower one may exist. Moves between sites and conformers are taken to be faster than the step. One calculator jumped between all these structures, which is the likely cause of any warning on its trajectory's energy.", "known_errors": ["Against 15 barriers of small molecules on Ru, Rh, Ir and NiAl, derived from measurements (three are those of functionals that match molecular beams, one of them RPBE), the mean absolute error was 0.41 eV (46% of the mean size) in rev-vdW-DF2, 0.50 (55%) in r²SCAN+rVV10, 0.35 (39%) in optB88-vdW and 0.16 (18%) in RPBE. On average rev-vdW-DF2 put the 7 from the gas 0.56 eV (77%) too low, the 5 splittings on the surface 0.29 eV (31%) too low and the 3 recombinations 0.28 eV (22%) too high. In rev-vdW-DF2, 29 differences between them of over 0.2 eV (0.87 on average) were 58% off, and 86% had the right sign. So rev-vdW-DF2 missed our pass mark (0.2 eV and 25%, with differences under 50% off and 85% right in sign). RPBE met it. Trends between faces are barely tested. No measured case had a halogen, a precursor or a large ligand, or was on Mo or a silicide.", "A random 162 steps were searched again on PET-MAD alone, about three times as hard and from another seed. In rev-vdW-DF2 its top was over 0.1 eV lower (about 14% of a typical barrier) in 24, and that much higher in 11. Only 10 of the lower ones were converged saddles that lead to the products, and those were at most 0.5 eV lower.", "As a test of the program alone, VASP made r²SCAN+rVV10 single points on the same structures for 1099 steps of smaller fragments without spin. Its barriers differed from our DFT code's by a mean 0.004 eV (0.6% of their mean size), and by at most 0.03."], "outcome": "The top is a saddle that was converged on DFT's forces, with a negative curvature along its mode. DFT relaxations from its two sides gave the structures before and after it. Those could stop at 0.05 eV/Å, so either may be a shelf and no true minimum.", "top_above_the_reactants_eV": {"rev-vdW-DF2": 1.36, "r²SCAN+rVV10": 1.55, "optB88-vdW": 1.3, "RPBE": 1.47, "range": "0.25 eV, 18% of their mean size (0.25 eV without RPBE)"}, "reaction_energy_eV": {"rev-vdW-DF2": 0.62, "r²SCAN+rVV10": 0.7, "optB88-vdW": 0.6, "RPBE": 0.81, "range": "0.21 eV, 31% of their mean size (0.10 eV without RPBE)", "signs": "agree"}, "rates": {"about": "By transition-state theory, at kT/h over the highest in free energy of the top and the two sides, with no tunnelling, diffusion or count of equivalent paths. Where two fragments meet, a constant is per site, and is to be multiplied by both coverages. The adsorbate's atoms vibrate harmonically on a rigid slab, with imaginary modes and those under 50 cm⁻¹ raised to that, which understates the entropy of what is loosely bound.", "°C": [200, 300, 400], "forward": {"rev-vdW-DF2_zero_point_change_to_the_top_eV": -0.19, "rev-vdW-DF2_prefactor_over_the_top_at_300_°C_per_s": "5.5e+12", "log10_rate_constant_per_s": {"rev-vdW-DF2": [0.1, 2.4, 4.0], "r²SCAN+rVV10": [-1.9, 0.7, 2.6], "optB88-vdW": [0.7, 2.9, 4.4], "RPBE": [-1.0, 1.4, 3.2], "range": [2.6, 2.2, 1.8], "range_without_RPBE": [2.6, 2.2, 1.8]}}, "backward": {"rev-vdW-DF2_zero_point_change_to_the_top_eV": -0.03, "rev-vdW-DF2_prefactor_over_the_top_at_300_°C_per_s": "3.6e+13", "log10_rate_constant_per_s": {"rev-vdW-DF2": [5.8, 7.3, 8.3], "r²SCAN+rVV10": [4.7, 6.3, 7.5], "optB88-vdW": [6.2, 7.6, 8.5], "RPBE": [6.7, 7.9, 8.8], "range": [2.0, 1.6, 1.3], "range_without_RPBE": [1.5, 1.3, 1.0]}}}, "in_rev-vdW-DF2": {"apart": {"CH3CHC*": "C to 2 Al and 1 Ta; C to 1 Al", "CH2CHC*": "C to 2 Al and 1 Ta; C to 1 Ta; C to 1 Al", "H*": "H to 2 Al"}, "along_the_path": {"before": {"eV_against_the_top_on_the_structures_mesh": -1.27, "parting_C4–H7_Å": 1.1, "bonded": "C to 2 Al and 1 Ta"}, "top": {"eV_against_the_top_on_the_structures_mesh": 0.0, "parting_C4–H7_Å": 1.79, "bonded": "C to 2 Al and 1 Ta; H to 1 Al"}, "after": {"eV_against_the_top_on_the_structures_mesh": -0.29, "parting_C4–H7_Å": 3.56, "bonded": "C to 2 Al and 1 Ta; H to 1 Al"}}, "at_the_top": {"bonds_to_the_slab_Å": {"C1–Al(s)": [1.93, 1.94], "C1–Ta(s)": [2.53], "H7–Al(s)": [1.71]}, "own_bonds_Å": {"C1–C2": 1.42, "C2–H3": 1.1, "C2–C4": 1.39, "C4–H5": 1.09, "C4–H6": 1.09}, "bader_charge_e": -2.18, "bader_charges_e": {"C1": -1.64, "C2": -0.0, "H3": -0.01, "C4": -0.06, "H5": 0.01, "H6": 0.03, "H7": -0.51}, "work_function_eV": {"clean": 4.01, "with_it": 4.22}, "d_band_centre_of_the_bonded_atoms_when_clean_eV": 0.47, "largest_move_of_a_slab_atom_Å": 0.22, "wavenumbers_cm-1": "766i 96 153 200 265 285 421 485 608 694 880 909 990 1162 1218 1306 1395 1491 2920 3027 3123", "structure_Å": "C1 0.00 0.00 0.95; C2 0.08 -0.88 2.06; H3 1.08 -1.26 2.34; C4 -0.98 -1.44 2.75; H5 -1.99 -1.07 2.60; H6 -0.80 -2.02 3.66; H7 -1.36 -2.95 1.86; Ta(s) 0.04 -1.26 -1.25; Al(s) -1.47 0.95 0.14; Al(s) 1.48 0.92 0.09; Al(s) -1.35 -3.38 0.21"}}, "run_times": ["a search for a fragment's poses with the learned potential PET-MAD (91 atoms): 449 s on 16 vCPUs (AMD EPYC).", "a search for a step's saddles with the learned potential PET-MAD (91 atoms): 1,613 s on 16 vCPUs (Intel Xeon).", "rev-vdW-DF2 search for a saddle and its ends in our DFT code, with the learned potential PET-MAD choosing the steps, 2 runs (91 atoms): 418 to 998 s each on 16 vCPUs (AMD EPYC).", "rev-vdW-DF2 relaxation of a slab in our DFT code (84 atoms): 35 s on 16 vCPUs (AMD EPYC).", "rev-vdW-DF2 single point on a slab in our DFT code, with a search for lower electronic states, 3 runs (84 to 91 atoms): 18 to 294 s each on 16 vCPUs (AMD EPYC, Intel Xeon).", "r²SCAN+rVV10 single point on a slab in our DFT code, with a search for lower electronic states, 2 runs (84 to 91 atoms): 126 to 134 s each on 16 vCPUs (AMD EPYC).", "optB88-vdW single point on a slab in our DFT code, with a search for lower electronic states, 2 runs (84 to 91 atoms): 29 to 62 s each on 16 vCPUs (AMD EPYC).", "RPBE single point on a slab in our DFT code, with a search for lower electronic states, 2 runs (84 to 91 atoms): 28 to 64 s each on 16 vCPUs (AMD EPYC, Intel Xeon).", "searches for saddles and their ends with a learned potential, and not DFT (91 atoms): 16 s on one shared H100.", "rev-vdW-DF2 force constants of an adsorbate by finite differences in our DFT code, 2 runs (91 atoms): 820 to 1,439 s each on 16 vCPUs (Intel Xeon)."]}